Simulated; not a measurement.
{"formula": "TiCo3", "space_group": "Pm-3m", "property": "magnetocrystalline anisotropy and orbital moments", "method": {"name": "r²SCAN with spin–orbit coupling, by second variation with a local stand-in for r²SCAN's exchange–correlation kernel in the spins' response", "program": "dft", "known_error": "We haven't tested its orbital moments against measurements."}, "notes": ["Orbital moments are means over a site's atoms, within atomic spheres, in second variation, and positive where parallel to the atom's spin.", "The finest k-mesh has 864 points, with 39 empty bands and a smearing of 0.1 eV.", "The remaining notes are on the crystal's structure and ground state.", "r²SCAN puts the magnetic metals Cr, Fe and Co too low in energy beside many of their compounds, so one that has been made can seem unstable, most of all where that element is among its competing phases.", "r²SCAN can give a metal moments that are too large, or that the real one lacks, and can choose the wrong order."], "caution": "The crystal's structure or ground state is in some doubt; see the notes after the results.", "structure": {"cell": {"a": 3.587}, "sites": [["Ti", "1a", 0, 0, 0], ["Co", "3c", 0, 0.5, 0.5]], "relaxed_in": "r²SCAN", "starting_structure": "a measured one from the Crystallography Open Database"}, "values": {"anisotropy_constant_MJ_per_m3": null, "spin_magnetisation_T": 0.72, "orbital_moments_μB": {"spins along a": {"Ti": -0.013, "Co": 0.056}}}, "ground_state": {"method": "r²SCAN", "program": "dft", "energy_above_hull_meV_per_atom": 44, "magnetic_order": "ferrimagnetic"}, "notes_on_the_results": {"notes": ["Spin–orbit coupling is added to the collinear state by second variation. In r²SCAN the spin moments within atomic spheres are Ti −0.64, Co 1.33 μB.", "The crystal and its order are cubic, so to second order in the coupling no direction is favoured. The fourth-order constant that is left isn't calculated. In a metal it is usually some hundredths of a MJ/m³, but can be much more where an atom has a large orbital moment.", "The remaining notes are on the crystal's structure and ground state.", "Learned potentials relaxed some other structures of this formula and put them higher, and DFT didn't calculate them, so one may still be lower."]}, "run_times": {"this_property": ["r²SCAN single point with force-theorem magnetic anisotropy (4 atoms, 864 k-points, spin-polarised): 9 s on 4 vCPUs (AMD EPYC)."]}}